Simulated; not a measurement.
{"formula": "MnPt3", "space_group": "Pm-3m", "property": "magnetic moments under pressure", "method": {"name": "r²SCAN, from cells of slightly less and more volume with the shape and atoms relaxed, at 0 K", "program": "dft", "known_error": "In our tests of r²SCAN on three strongly magnetic metals, the net moment's fall with pressure was within 12% of the measured one in two of them, but three times too small in YFe₂, and in 29 crystals whose d ln m/d ln V was 1 or more, another meta-GGA found no magnetic order in half, and typically differed by a factor of two in the rest."}, "notes": ["The values leave out spin–orbit coupling.", "The remaining notes are on the crystal's structure and ground state.", "r²SCAN can give a metal moments that are too large, or that the real one lacks, and can choose the wrong order."], "caution": "The crystal's structure or ground state is in some doubt; see the notes after the results.", "values": {"log_moment_slope_with_log_volume": 0.42, "hydrostatic_bulk_modulus_GPa": 227}, "structure": {"cell": {"a": 3.909}, "sites": [["Mn", "1a", 0, 0, 0], ["Pt", "3c", 0, 0.5, 0.5]], "relaxed_in": "r²SCAN", "starting_structure": "a measured one from the Crystallography Open Database"}, "ground_state": {"method": "r²SCAN", "program": "dft", "energy_above_hull_meV_per_atom": 0, "magnetic_order": "ferromagnetic"}, "notes_on_the_results": {"notes": ["With 2% less and more volume (steps of 0.02 in ln V), and the shape and atoms relaxed, in the same magnetic order, the pressure changes by +4.79 and −4.30 GPa, which is a bulk modulus of 227 GPa.", "The integral of the spin density's size, which is 1.24 μB per atom, changes by −0.83% when squeezed and by +0.85% when stretched, so d ln m/d ln V is 0.42. The net moment changes by −0.037 and +0.040 μB per formula unit.", "The remaining notes are on the crystal's structure and ground state.", "Learned potentials relaxed some other structures of this formula and put them higher, and DFT didn't calculate them, so one may still be lower."]}, "run_times": {"this_property": ["r²SCAN relaxation in a fixed cell, 3 runs (4 atoms, 3,456 k-points, spin-polarised, 1 step): 8 to 9 s each on 16 vCPUs (AMD EPYC), summing to 26 s."]}}